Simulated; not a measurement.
{"subject": "A step of wet etching: the Si–O bond of SiH(CH₃)₂–OSiH₃, attacked in water by F⁻, with 3 further water molecules", "context": "The cluster is a free molecule that stands for one site of a silylated oxide or low-k film, with no lattice to hold it. The etchant is met in ammonium fluoride and buffered HF. Clusters and etchants are crossed systematically, so this needn't be a workable etch, and one step's rate isn't a film's etch rate.", "cluster_smiles": "C[SiH:1](C)[O:2][SiH3]", "etchant_smiles": "[F-:3]", "numbered_atoms": "1 is the centre, 2 leaves it, and 3 or an atom like it attacks. Protons on N, O, S and halogens are free to move, so the names are of the starting forms.", "total_charge": -1, "method": {"search": "A learned potential (OrbMol-v2), with a correction for the solvent that we fitted to DFT, searched at random for the complexes, intermediates and saddles, with protons passing directly or by way of the other molecules. It kept only paths on which the named etchant breaks the named bond, though a water may bind the centre too, and which leave the cluster's other bonds whole. So an attack by another of the molecules, on another bond or on a capping group may be faster. Most of that search ran on a quicker network that we taught to copy the potential, which then refined the lowest. All structures are closed shells, so no path by way of radicals, or of the solid's own electrons and holes, was searched.", "structures_and_vibrations": "B3LYP-D4 in PySCF, in a C-PCM continuum of water with SMD's radii (but at least 2 Å for metals), then converged the lowest candidates, followed each saddle downhill to both its ends by relaxations in short steps, and gave the vibrations, by differences of its forces. Its basis is def2-SVP on H to F, and def2-TZVP on heavier atoms without the main groups' f functions, with diffuse functions on N, chalcogens and halogens. Every structure, vibration and energy here is from DFT or beyond. ", "energies": "Final energies are single points by PySCF, in the def2-TZVPD basis with density fitting, in SMD's continuum of water at 25 °C, with SMD18's radii for Br and I and at least 2 Å for each metal. Elements past Kr have def2's scalar-relativistic core potentials, and there is no other relativity, no spin–orbit coupling and no counterpoise correction. The second continuum is C-PCM, with 1.2 times the van der Waals radii (1.32 Å for H, and at least 2.4 Å for metals) and no surface tensions. The values in a vacuum are on the same structures. There most ions with two or more negative charges don't bind their last electrons, which only the basis holds in. CCSD(T) is a composite estimate of its basis limit in a vacuum, with ωB97M-V's solvation energy added: Hartree–Fock in quadruple zeta, MP2's correlation extrapolated from triple and quadruple zeta (both by PySCF), and Psi4's DLPNO-CCSD(T) less its local MP2 in triple zeta, with its normal cut-offs, but for a tight one on pairs and looser ones on triples. The bases are jun-cc-pV(n+d)Z for H, B to F and Al to Cl, cc-pwCVnZ for the d block, and aug-cc-pwCVnZ less its highest diffuse shell for the heavier p block, with core potentials from Cu on. The d block's outer cores and the heavier p block's d shells are correlated, and other cores are frozen. On 14 small reactions of ours, the local approximation was 0.014 eV (0.6% of their mean size) from canonical CCSD(T) on average, and at most 0.04 eV (3%), and bound every complex a little too weakly.", "charges_and_bond_orders": "Charges, Wiberg's bond orders (both in intrinsic atomic orbitals) and frontier levels are ωB97M-V's in SMD. Atoms are numbered by their lines in that point's own structure, and angles are in degrees.", "free_energies": "A free energy adds to each method's energy the zero-point and thermal terms of a rigid rotor and harmonic oscillator, with Grimme's free-rotor entropy for soft modes, at 1 mol/L. Each state is the lowest arrangement that was found for it, with no symmetry number or entropy of conformers, so values are for one bond. Changes of conformer and of hydrogen bonds, the moves of protons away from an intermediate's centre or within the reactants' and products' complexes, and a metal's uptake of water are all taken to be fast.", "barriers_and_rates": "The barrier is the largest rise in free energy along the path, from the separate reactants, their complex, or any intermediate that is reached before that rise's top. B3LYP-D4, with estimated thermal terms, judges which minima off the path are so reached. But where such a minimum seemed deep enough to raise the barrier, and its way in lay within about 30 kJ/mol of that top, ωB97M-V at 25 °C settles it for all methods. Every method's barrier is along the path that is lowest by ωB97M-V, which needn't be its own lowest. Rates are Eyring's, with no tunnelling or recrossing. The continuum is that of pure water at 25 °C at every temperature, which is a rough stand-in for a hot or concentrated bath, and its own entropy is counted in the energy. Bringing molecules together costs a gas's entropy here, so a barrier from the separate reactants probably grows too fast with temperature, by roughly 15 kJ/mol in 100 K, and these rates give no reliable activation energy."}, "known_errors": "These calculations missed their check against measurements, in every method. On 31 measured rates of molecules in water, ωB97M-V's barriers are 13 kJ/mol (17%) off on average, which is over a hundredfold in rate. It orders 49 of 53 clearly different pairs of molecules' rates rightly, but its differences are about as far off as the measured ones are large. Against 19 etch rates of Si, Ge and their compounds, each taken as one site's barrier, it's 27 kJ/mol (30%) off, and orders only 16 of 21 clear pairs rightly, so it doesn't predict selectivities. Its 22 activation energies are 30 kJ/mol (51%) too low on average. No molecule tested an oxidation, fluoride's attack on Si, or any bond of Si or Ge but Si–O, and nothing tested HfO₂, ZrO₂, a low-k film or any III–V compound but AlN. For Si–O bonds, ωB97M-V's barriers are 13 kJ/mol (19%) too high on average for four methylsiloxanes with H₃O⁺ and OH⁻, but 30 (30%) too low against six etch rates of silica. In our own tests, three new searches in place of the one, with an earlier and less thorough way of following them up, moved 102 barriers by 4 kJ/mol (6%) on average, 13 of them by over 10, and by at most 26. Converging and vibrating the structures again in a triple-zeta basis on every atom moved 21 smaller cases' barriers by 1.2 kJ/mol (1.4%) on average, and by at most 4. The forces leave out the grid's response. Adding it, on a finer grid, moved 34 structures' free energies by 0.3 kJ/mol on average (0.4% of a typical barrier), and by at most 3.", "separate_reactants": {"about": "The zero of every level is the cluster alone at 1 mol/L, and the etchant together with its waters at 1 mol/L, each in the continuum.", "cluster": {"centre": "Si2", "centre's_charge": 1.42, "centre's_neighbours": [{"atoms": "Si2–O4", "group": "O(Si), which leaves", "length_ang": 1.663, "bond_order": 0.71, "charge": -1.01, "hydrogen_bonds_accepted": 0}, {"atoms": "Si2–C1", "group": "CH₃", "length_ang": 1.86, "bond_order": 0.84, "charge": -0.92, "angle_from_the_leaving_atom": 109}, {"atoms": "Si2–C3", "group": "CH₃", "length_ang": 1.86, "bond_order": 0.84, "charge": -0.92, "angle_from_the_leaving_atom": 110}, {"atoms": "Si2–H9", "group": "H", "length_ang": 1.488, "bond_order": 0.89, "charge": -0.2, "angle_from_the_leaving_atom": 105}], "highest_filled_eV": -10.394, "lowest_empty_eV": 1.067}, "etchant_with_its_waters": {"molecules": "F⁻ + 3 H₂O", "highest_filled_eV": -11.043, "imaginary_modes_counted_as_real_per_cm": ["44i"]}}, "mechanism": "associative: the centre takes a new group, and the bond breaks afterwards", "lowest_path_found": [{"point": "the reactants' complex", "molecules": "Si₂C₂H₁₀O + F⁻ + 3 H₂O", "free_energy_at_25_C_kJ_per_mol": {"ωB97M-V": 39.5, "PBE0-D3(BJ)": 39.4, "r²SCAN-D4": 36.5, "LC-ωPBE-D3(BJ)": 42.2, "CCSD(T)": 42.0, "ωB97M-V in C-PCM": 46.4}, "energy_without_thermal_terms_by_ωB97M-V_kJ_per_mol": -25.8, "centre": "Si2", "centre's_charge": 1.4, "centre's_neighbours": [{"atoms": "Si2–O4", "group": "O(Si), which leaves", "length_ang": 1.684, "bond_order": 0.68, "charge": -0.99, "hydrogen_bonds_accepted": 2}, {"atoms": "Si2–C1", "group": "CH₃", "length_ang": 1.855, "bond_order": 0.87, "charge": -0.9, "angle_from_the_leaving_atom": 108}, {"atoms": "Si2–C3", "group": "CH₃", "length_ang": 1.858, "bond_order": 0.85, "charge": -0.91, "angle_from_the_leaving_atom": 109}, {"atoms": "Si2–H13", "group": "H", "length_ang": 1.488, "bond_order": 0.89, "charge": -0.19, "angle_from_the_leaving_atom": 106}]}, {"point": "saddle 1", "what": "Between the two ends of its descents, Si2–F6 forms.", "unstable_mode_per_cm": "86i", "that_mode_mostly_changes": ["Si2–F6"], "free_energy_at_25_C_kJ_per_mol": {"ωB97M-V": 57.1, "PBE0-D3(BJ)": 64.4, "r²SCAN-D4": 59.1, "LC-ωPBE-D3(BJ)": 63.6, "CCSD(T)": 61.5, "ωB97M-V in C-PCM": 60.5}, "energy_without_thermal_terms_by_ωB97M-V_kJ_per_mol": -0.4, "centre": "Si2", "centre's_charge": 1.37, "centre's_neighbours": [{"atoms": "Si2–O4", "group": "O(Si), which leaves", "length_ang": 1.762, "bond_order": 0.56, "charge": -1.01, "hydrogen_bonds_accepted": 1}, {"atoms": "Si2–C1", "group": "CH₃", "length_ang": 1.872, "bond_order": 0.84, "charge": -0.89, "angle_from_the_leaving_atom": 99}, {"atoms": "Si2–C3", "group": "CH₃", "length_ang": 1.874, "bond_order": 0.85, "charge": -0.89, "angle_from_the_leaving_atom": 100}, {"atoms": "Si2–F6", "group": "F", "length_ang": 2.218, "bond_order": 0.2, "charge": -0.67, "hydrogen_bonds_accepted": 2, "angle_from_the_leaving_atom": 170}, {"atoms": "Si2–H13", "group": "H", "length_ang": 1.479, "bond_order": 0.89, "charge": -0.2, "angle_from_the_leaving_atom": 94}]}, {"point": "intermediate 1", "what": "an adduct", "molecules": "Si₂C₂H₁₀OF⁻ + 3 H₂O", "free_energy_at_25_C_kJ_per_mol": {"ωB97M-V": 55.1, "PBE0-D3(BJ)": 62.3, "r²SCAN-D4": 56.3, "LC-ωPBE-D3(BJ)": 64.8, "CCSD(T)": 59.4, "ωB97M-V in C-PCM": 50.8}, "energy_without_thermal_terms_by_ωB97M-V_kJ_per_mol": -14.2, "centre": "Si2", "centre's_charge": 1.39, "centre's_neighbours": [{"atoms": "Si2–O4", "group": "O(Si), which leaves", "length_ang": 1.849, "bond_order": 0.47, "charge": -1.02, "hydrogen_bonds_accepted": 1}, {"atoms": "Si2–C1", "group": "CH₃", "length_ang": 1.885, "bond_order": 0.82, "charge": -0.89, "angle_from_the_leaving_atom": 93}, {"atoms": "Si2–C3", "group": "CH₃", "length_ang": 1.884, "bond_order": 0.83, "charge": -0.89, "angle_from_the_leaving_atom": 95}, {"atoms": "Si2–F6", "group": "F", "length_ang": 1.886, "bond_order": 0.35, "charge": -0.67, "hydrogen_bonds_accepted": 1, "angle_from_the_leaving_atom": 171}, {"atoms": "Si2–H13", "group": "H", "length_ang": 1.488, "bond_order": 0.88, "charge": -0.22, "angle_from_the_leaving_atom": 87}], "imaginary_modes_counted_as_real_per_cm": ["19i"]}, {"point": "saddle 2", "what": "Between the two ends of its descents, Si2–O4 breaks.", "unstable_mode_per_cm": "42i", "that_mode_mostly_changes": ["Si2–O4"], "free_energy_at_25_C_kJ_per_mol": {"ωB97M-V": 69.9, "PBE0-D3(BJ)": 71.8, "r²SCAN-D4": 64.2, "LC-ωPBE-D3(BJ)": 78.6, "CCSD(T)": 73.9, "ωB97M-V in C-PCM": 68.9}, "energy_without_thermal_terms_by_ωB97M-V_kJ_per_mol": 1.0, "centre": "Si2", "centre's_charge": 1.45, "centre's_neighbours": [{"atoms": "Si2–O4", "group": "O(Si), which leaves", "length_ang": 2.847, "bond_order": 0.07, "charge": -1.05, "hydrogen_bonds_accepted": 2}, {"atoms": "Si2–C1", "group": "CH₃", "length_ang": 1.859, "bond_order": 0.85, "charge": -0.91, "angle_from_the_leaving_atom": 84}, {"atoms": "Si2–C3", "group": "CH₃", "length_ang": 1.863, "bond_order": 0.85, "charge": -0.9, "angle_from_the_leaving_atom": 81}, {"atoms": "Si2–F6", "group": "F", "length_ang": 1.67, "bond_order": 0.57, "charge": -0.62, "hydrogen_bonds_accepted": 0, "angle_from_the_leaving_atom": 169}, {"atoms": "Si2–H13", "group": "H", "length_ang": 1.475, "bond_order": 0.89, "charge": -0.2, "angle_from_the_leaving_atom": 68}]}, {"point": "the products' complex", "molecules": "SiC₂H₇F + SiH₃O⁻ + 3 H₂O", "free_energy_at_25_C_kJ_per_mol": {"ωB97M-V": 58.4, "PBE0-D3(BJ)": 57.8, "r²SCAN-D4": 51.2, "LC-ωPBE-D3(BJ)": 66.0, "CCSD(T)": 58.5, "ωB97M-V in C-PCM": 63.3}, "energy_without_thermal_terms_by_ωB97M-V_kJ_per_mol": 0.4, "centre": "Si2", "centre's_charge": 1.47, "centre's_neighbours": [{"atoms": "Si2–O4", "group": "O(Si), which leaves", "length_ang": 4.803, "bond_order": 0, "charge": -1.05, "hydrogen_bonds_accepted": 3}, {"atoms": "Si2–C1", "group": "CH₃", "length_ang": 1.849, "bond_order": 0.86, "charge": -0.92}, {"atoms": "Si2–C3", "group": "CH₃", "length_ang": 1.85, "bond_order": 0.86, "charge": -0.92}, {"atoms": "Si2–F6", "group": "F", "length_ang": 1.658, "bond_order": 0.58, "charge": -0.58, "hydrogen_bonds_accepted": 2}, {"atoms": "Si2–H13", "group": "H", "length_ang": 1.484, "bond_order": 0.89, "charge": -0.19}]}], "barrier": {"at_25_C_kJ_per_mol": {"ωB97M-V": 69.9, "PBE0-D3(BJ)": 71.8, "r²SCAN-D4": 64.2, "LC-ωPBE-D3(BJ)": 78.6, "CCSD(T)": 73.9, "ωB97M-V in C-PCM": 68.9}, "range_over_the_methods_kJ_per_mol": 14.4, "that_range_as_percent_of_ωB97M-V's_barrier": 21, "by_ωB97M-V_it_runs": "from the separate reactants to saddle 2", "its_parts_by_ωB97M-V_kJ_per_mol": {"energy_in_a_vacuum": -58.2, "the_continuum": 59.2, "zero_point_energy": 9.8, "thermal_enthalpy": -3.7, "minus_T_times_entropy": 62.7}, "the_same_rise_by_the_structures'_B3LYP-D4_kJ_per_mol": 82.7}, "rates": [{"celsius": 25, "barrier_by_ωB97M-V_kJ_per_mol": 69.9, "log10_of_the_rate_per_second_with_1_mol_per_L_of_etchant": {"ωB97M-V": 0.5, "PBE0-D3(BJ)": 0.2, "r²SCAN-D4": 1.6, "LC-ωPBE-D3(BJ)": -1.0, "CCSD(T)": -0.1, "ωB97M-V in C-PCM": 0.7}, "log10_of_the_dilute_rate_constant_from_the_separate_reactants_by_ωB97M-V_L_per_mol_s": 0.5}, {"celsius": 80, "barrier_by_ωB97M-V_kJ_per_mol": 81.2, "log10_of_the_rate_per_second_with_1_mol_per_L_of_etchant": {"ωB97M-V": 0.9, "PBE0-D3(BJ)": 0.6, "r²SCAN-D4": 1.7, "LC-ωPBE-D3(BJ)": -0.4, "CCSD(T)": 0.3, "ωB97M-V in C-PCM": 1.0}}], "net_reaction": {"about": "That bond's reaction with the neutral reagent, between separate molecules in the continuum with no explicit water, each at 1 mol/L but for water, which is pure. Against eight measured equilibria, ωB97M-V's net reactions are 28 kJ/mol (109%) too favourable for the four in which HF replaces a borate's OH, and 6 (47%) off on average for the rest. Against the NBS tables (Wagman et al., J. Phys. Chem. Ref. Data 11, Suppl. 2, 1982), ωB97M-V in SMD hydrates a lone HF 14 kJ/mol (43%) too weakly, and a water 4 kJ/mol (16%) too strongly, which by itself makes the side with HF too high.", "smiles": "C[SiH](C)O[SiH3] + F >> C[SiH](C)F + O[SiH3]", "free_energy_at_25_C_kJ_per_mol": {"ωB97M-V": -33.8, "PBE0-D3(BJ)": -31.1, "r²SCAN-D4": -35.8, "LC-ωPBE-D3(BJ)": -30.5, "CCSD(T)": -30.9, "ωB97M-V in C-PCM": -30.4}, "energy_without_thermal_terms_by_ωB97M-V_kJ_per_mol": -29.7}, "starts_in_the_search": 11151, "series": ["Si(CH₃)₂R–OSiH₃, in which what changes is the group R on the centre", "SiH(CH₃)₂–OSiH₃ with each etchant"], "structures_ang": {"the separate cluster": ["C -0.724 -1.777 -0.343", "Si -0.643 -0.204 0.646", "C 0.834 -0.171 1.776", "O -0.582 1.098 -0.388", "Si 0.259 1.811 -1.601", "H -0.810 -2.647 0.330", "H 0.189 -1.904 -0.949", "H -1.593 -1.780 -1.022", "H -1.894 -0.024 1.430", "H 0.782 -1.007 2.495", "H 1.769 -0.274 1.200", "H 0.881 0.771 2.347", "H 1.596 2.244 -1.122", "H -0.504 2.995 -2.063", "H 0.440 0.869 -2.735"], "the reactants' complex": ["C 1.216 0.870 1.175", "Si 0.947 -0.961 1.060", "C -0.040 -1.637 2.481", "O 0.107 -1.264 -0.369", "Si -0.407 -2.625 -1.167", "F -1.180 2.470 -2.069", "O -0.074 4.108 -0.398", "O 0.759 0.758 -2.481", "O -2.200 0.652 -0.490", "H 0.251 1.400 1.223", "H 1.781 1.250 0.310", "H 1.783 1.106 2.091", "H 2.244 -1.681 0.945", "H -0.216 -2.720 2.368", "H 0.498 -1.476 3.430", "H -1.017 -1.132 2.549", "H 0.679 -3.635 -1.182", "H -1.597 -3.188 -0.485", "H -0.758 -2.226 -2.547", "H 0.395 3.541 0.231", "H -0.500 3.471 -1.041", "H 0.603 0.103 -1.780", "H 0.031 1.425 -2.354", "H -1.458 0.030 -0.404", "H -1.846 1.361 -1.093"], "saddle 1": ["C -0.587 -1.228 1.199", "Si 0.163 0.016 0.016", "C 1.813 0.759 0.503", "O -0.899 1.380 0.358", "Si -0.968 2.572 1.475", "F 1.347 -1.693 -0.756", "O 3.050 -0.766 -2.487", "O -3.341 0.801 -0.809", "O -0.318 -3.420 -1.759", "H -0.848 -0.726 2.145", "H -1.521 -1.635 0.777", "H 0.086 -2.069 1.417", "H -0.204 -0.045 -1.414", "H 1.723 1.303 1.459", "H 2.597 -0.002 0.617", "H 2.145 1.487 -0.257", "H -2.333 3.154 1.463", "H -0.681 2.062 2.843", "H 0.009 3.653 1.177", "H 3.324 0.092 -2.131", "H -2.474 1.019 -0.395", "H -3.677 0.060 -0.283", "H 2.399 -1.116 -1.818", "H 0.314 -2.749 -1.378", "H -1.116 -2.911 -1.963"], "intermediate 1": ["C 0.088 -1.062 1.211", "Si 0.890 0.056 -0.077", "C 2.458 0.979 0.411", "O -0.241 1.471 0.293", "Si -0.314 2.639 1.421", "F 1.894 -1.406 -0.719", "O -2.386 -1.966 -1.739", "O -2.540 0.727 -0.903", "O 0.195 -3.108 -1.794", "H -0.149 -0.497 2.126", "H -0.865 -1.457 0.819", "H 0.722 -1.921 1.478", "H 0.389 0.117 -1.477", "H 2.362 1.399 1.427", "H 3.352 0.339 0.394", "H 2.630 1.829 -0.272", "H -1.697 3.188 1.472", "H 0.028 2.143 2.784", "H 0.609 3.770 1.122", "H -2.355 -1.033 -1.433", "H -1.712 1.032 -0.445", "H -3.230 0.772 -0.225", "H -1.457 -2.286 -1.735", "H 0.875 -2.490 -1.421", "H 0.455 -3.238 -2.718"], "saddle 2": ["C -2.368 -0.150 -0.607", "Si -1.441 0.358 0.921", "C -0.793 2.105 0.947", "O 0.867 0.015 -0.711", "Si 1.143 0.993 -1.955", "F -2.632 0.368 2.091", "O 1.878 -2.814 1.427", "O 0.369 -2.517 -0.927", "O 2.402 -0.042 1.376", "H -3.220 0.532 -0.767", "H -2.766 -1.171 -0.493", "H -1.729 -0.122 -1.500", "H -0.536 -0.668 1.472", "H 0.132 2.178 1.540", "H -0.578 2.472 -0.066", "H -1.545 2.774 1.398", "H 2.004 2.164 -1.594", "H 1.836 0.312 -3.098", "H -0.107 1.576 -2.540", "H 2.108 -1.862 1.519", "H 1.309 -2.824 0.624", "H -0.587 -2.636 -0.824", "H 0.518 -1.512 -0.883", "H 1.943 0.436 2.083", "H 1.794 0.036 0.566"], "the products' complex": ["C 1.607 0.810 -1.066", "Si 1.604 -0.847 -1.888", "C 2.929 -1.995 -1.297", "O -1.540 0.771 1.363", "Si -0.828 2.169 1.726", "F 0.153 -1.565 -1.527", "O -2.236 0.189 -1.136", "O -3.884 0.126 2.395", "O -0.276 -1.557 1.459", "H 2.524 1.357 -1.341", "H 0.739 1.412 -1.376", "H 1.587 0.700 0.030", "H 1.587 -0.733 -3.368", "H 2.842 -2.985 -1.773", "H 3.919 -1.578 -1.545", "H 2.874 -2.122 -0.204", "H 0.565 1.996 2.247", "H -1.569 2.935 2.778", "H -0.716 3.090 0.551", "H -2.997 0.383 1.998", "H -1.970 0.434 -0.202", "H -1.555 -0.443 -1.415", "H -4.441 -0.085 1.631", "H -0.735 -0.666 1.437", "H -0.183 -1.796 0.525"]}, "run_times": ["search by a learned potential (OrbMol-v2) plus a model of solvation (25 atoms): 902 s on 32 vCPUs (AMD EPYC).", "convergence of saddles, with the descents to their ends, by B3LYP-D4 in C-PCM water, in PySCF, 2 runs (25 atoms): 633 to 650 s each on 8 vCPUs (AMD EPYC).", "relaxation of the lowest candidates by B3LYP-D4 in C-PCM water, in PySCF, 3 runs (25 atoms): 298 to 470 s each on 8 vCPUs (AMD EPYC, Intel Xeon).", "vibrations by B3LYP-D4 in C-PCM water, in PySCF, 5 runs (25 atoms): 420 to 604 s each on 16 vCPUs (AMD EPYC, Intel Xeon).", "search by a learned potential (OrbMol-v2) plus a model of solvation, 3 runs (10 to 15 atoms): 14 to 170 s each on 16 vCPUs (AMD EPYC, Intel Xeon).", "relaxation of the lowest candidates by B3LYP-D4 in C-PCM water, in PySCF, 5 runs (2 to 15 atoms): 12 to 149 s each on 4 vCPUs (AMD EPYC, Intel Xeon).", "vibrations by B3LYP-D4 in C-PCM water, in PySCF, 5 runs (2 to 15 atoms): 7 to 272 s each on 4 vCPUs (AMD EPYC, Intel Xeon).", "search by a learned potential (OrbMol-v2) plus a model of solvation, 2 runs (2 to 6 atoms): 11 to 18 s each on 4 vCPUs (AMD EPYC).", "def2-TZVPD single points in PySCF, in four functionals in SMD water, and in ωB97M-V also in C-PCM and a vacuum, 10 runs (2 to 25 atoms): 11 to 614 s each on 4 vCPUs (AMD EPYC, Intel Xeon)."]}